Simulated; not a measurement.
{"formula": "La3Ga2AlO9", "space_group": "P-3m1", "property": "relaxed structure and formation energy", "method": {"name": "r²SCAN", "program": "dft", "known_error": "On oxides and halides in our tests, it missed measured formation enthalpies by 0.07 eV per atom and volumes by 1% on average. Its competing phases and elements may have used any of our builds. Put on one zero, their energies agreed within 0.13 meV per atom in nine of ten, but about one magnetic run in fifty ended in another state."}, "notes": ["A learned potential took the relaxation's first steps, and DFT finished it. No distortion of lower symmetry was looked for, except any that an order of spins or orbitals brings, so the crystal may be unstable against one.", "The hull is built from a list of measured and predicted phases of these elements, in the same method. Most of those were relaxed by a learned potential and then loosely by DFT, which in a few left the potential's cell as it was.", "A label such as La1 counts that element's sites, in the structure's order.", "Our list of phases has no other structure of this formula, so none was compared.", "The gap in r²SCAN is typically 20 to 30% too narrow, by our tests."], "structure": {"cell": {"a": 5.44, "c": 6.664}, "sites": [["La", "1a", 0, 0, 0], ["La", "2d", "1/3", "2/3", 0.3326], ["Ga", "2d", "1/3", "2/3", 0.8289], ["Al", "1b", 0, 0, 0.5], ["O", "3e", 0.5, 0, 0], ["O", "6i", 0.1635, 0.8365, 0.6626]], "relaxed_in": "r²SCAN", "before_relaxation": {"source": "a calculated one from the Alexandria database", "space_group": "P-3m1", "cell": {"a": 5.483, "c": 6.719}, "sites": [["La", "1a", 0, 0, 0], ["La", "2d", "1/3", "2/3", 0.3322], ["Ga", "2d", "1/3", "2/3", 0.8283], ["Al", "1b", 0, 0, 0.5], ["O", "3e", 0.5, 0, 0], ["O", "6i", 0.1632, 0.8368, 0.6623]]}}, "values": {"formation_energy_eV_per_atom": -3.156, "energy_above_hull_meV_per_atom": 27, "cohesive_energy_eV_per_atom": 6.26, "band_gap_eV": 3.93, "gap_is_direct": false, "least_direct_gap_eV": 4.13, "density_g_per_cm3": 7.07, "volume_Å3_per_atom": 11.39, "magnetic_order": "none", "dimensions_of_bonding": 3, "is_polar": false, "nearest_neighbours_Å": {"Al–O": 1.88, "Ga–O": 1.94, "La–O": 2.72}, "neighbours": {"La1": "12 O (6 at 2.72 and 6 at 2.73 Å) [LaO₁₂ cuboctahedron]", "La2": "12 O at 2.72 Å [LaO₁₂ cuboctahedron]", "Ga": "6 O (3 at 1.94 and 3 at 1.95 Å) [GaO₆ octahedron]", "Al": "6 O at 1.88 Å [AlO₆ octahedron]", "O1": "2 Ga at 1.94 Å (180° apart) and 4 La at 2.72 Å", "O2": "1 Al at 1.88 Å, 1 Ga at 1.95 Å (Al–O–Ga 180°) and 4 La (3 at 2.72 and 1 at 2.73 Å)"}, "shortest_distances_of_other_pairs_Å": {"La–Ga": 3.31, "La–Al": 3.33, "Ga–Al": 3.83, "La–La": 3.84, "Ga–Ga": 3.88}, "lowest_mixture_of_other_formulas": [{"formula": "LaGaO3", "space_group": "Pnma", "share_of_atoms": 0.667, "formation_energy_eV_per_atom": -2.966, "structure_is_from": "the Materials Project"}, {"formula": "LaAlO3", "space_group": "R-3c", "share_of_atoms": 0.333, "formation_energy_eV_per_atom": -3.617, "structure_is_from": "the Materials Project"}], "energy_above_that_mixture_meV_per_atom": 27}, "notes_on_the_results": {"notes": ["Through its 12 O, La1 shares faces with 6 La, 6 Ga and 2 Al, and corners with 12 La. Through its 12 O, La2 shares faces with 6 La, 5 Ga and 3 Al, and corners with 12 La. Through its 6 O, Ga shares faces with 8 La, and corners with 3 Ga (Ga–O–Ga 180°) and 3 Al. Through its 6 O, Al shares faces with 8 La, and corners with 6 Ga.", "The formation energy is relative to double hcp La, α-Ga, fcc Al and O₂ molecules.", "No moments survive from a start with parallel spins.", "The band gap is indirect, from A to Γ. The least direct gap lies at Γ."]}, "run_times": {"relaxation_and_ground_state": ["The learned potential PET-MAD, first guess at the structure, which DFT may not use (15 atoms): 18 s on 4 vCPUs (Intel Xeon).", "r²SCAN single point, 2 runs (15 atoms): 10 s (72 k-points, spin-polarised) and 14 s (288 k-points) on 4 vCPUs (AMD EPYC).", "r²SCAN relaxation (15 atoms, 72 k-points, 5 steps): 11 s on 4 vCPUs (AMD EPYC).", "r²SCAN single point with band energies, 2 runs (15 atoms, 72 k-points): 10 s (bands at 21 k-points) and 14 s (bands at 78 k-points) on 4 vCPUs (AMD EPYC).", "Together these used 5.1 vCPU-minutes."]}}